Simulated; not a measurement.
{"formula": "Y3Ni4Si4", "space_group": "Immm", "property": "electric field gradients and quadrupole couplings", "method": {"name": "r²SCAN", "program": "our DFT code", "known_error": "In our tests on 74 crystals, 83 quadrupole couplings of various elements lay typically 10% from the measured ones, and within 25% four times in five, though small ones can be far off."}, "notes": ["The gradients are for atoms at rest. Vzz is the tensor's principal value of largest size. A coupling is the size of eQVzz/h, for the isotope's tabulated quadrupole moment Q (Stone, IAEA, INDC(NDS)-0833, 2021). A site's number counts its element's sites in the structure's order.", "The gradient at Ni is less sure than the known error says. In our repeats of gradients over 0.3 × 10²¹ V/m² that passed our other checks, our DFT code's and VASP's sizes differed by over a quarter at 17 of 48 sites of Ni and 12 of 44 of Ir, against 4% of all others."], "caution": "Some of these results are doubtful; see the notes after them.", "values": {"sites": {"Y1": {"Vzz_1e21_V_per_m2": -3.32, "asymmetry": 0.58}, "Y2": {"Vzz_1e21_V_per_m2": 3.67, "asymmetry": 0.34}, "Ni": {"Vzz_1e21_V_per_m2": -3.48, "asymmetry": 0.36, "Vzz_axis": "at 77° to its shortest bond (to Si)", "isotope": "61Ni", "quadrupole_coupling_size_MHz": 13.6, "highest_NQR_line_MHz": 6.97}, "Si1": {"Vzz_1e21_V_per_m2": 2.91, "asymmetry": 0.81}, "Si2": {"Vzz_1e21_V_per_m2": -1.76, "asymmetry": 0.67}}}, "structure": {"cell": {"a": 4.02, "b": 6.557, "c": 13.261}, "sites": [["Y", "2a", 0, 0, 0], ["Y", "4j", 0.5, 0, 0.3709], ["Ni", "8l", 0, 0.3045, 0.3219], ["Si", "4h", 0, 0.1872, 0.5], ["Si", "4i", 0, 0, 0.2182]], "relaxed_in": "r²SCAN", "starting_structure": "a calculated one from the Alexandria database"}, "ground_state": {"method": "r²SCAN", "program": "our DFT code", "energy_above_hull_meV_per_atom": 69, "magnetic_order": "none"}, "notes_on_the_results": {"notes": ["By Löwdin's projections, Ni's d orbitals hold 8.85 electrons, and dxy + dx²−y² − (dxz + dyz)/2 − dz² is −0.04, with z along the axis of Vzz. These counts move charge from anions to cations, so they compare only between sites with like neighbours, and to about 0.03 electron. A positive imbalance makes Vzz more positive, but uneven p orbitals, which aren't counted, often outweigh it.", "At Y1, Y2, Si1 and Si2, a coarser mesh of k-points may change the gradient by up to a quarter, or by 0.04 × 10²¹ V/m² where it is small.", "Where the asymmetry is near 1, Vzz's sign and axis say little.", "The remaining notes are on the crystal's structure and ground state.", "Another structure of this formula, one built by analogy with a form of Ce₃Ni₄Si₄, in space group Immm too but with its atoms arranged differently, lies 69 meV per atom below the crystal."]}, "run_times": {"this_property": ["Our DFT code, r²SCAN single point with electric field gradients (11 atoms, 1,080 k-points): 23 s on 16 vCPUs (Intel Xeon).", "Our DFT code, r²SCAN single point with electric field gradients (11 atoms, 480 k-points): 55 s on 4 vCPUs (Intel Xeon).", "Our DFT code, r²SCAN single point (11 atoms, 480 k-points): 69 s on 4 vCPUs (Intel Xeon).", "Together these used 14 vCPU-minutes."]}}